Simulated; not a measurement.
{"formula": "Mo2O4(P2O7)", "space_group": "Pnma", "property": "point defect", "of": {"defect": "W on Mo's site", "site": ["Mo", "4c", -0.0005, 0.25, 0.2231]}, "method": {"name": "r²SCAN supercell at one k-point, searched from several starting structures in PBEsol, relaxed in VASP, given its energies by single points in our DFT code, corrected for its size, and set against HSE06's band edges", "program": "VASP 6.6.1 for the supercells' structures, with our DFT code for their energies, our DFT code for the band edges and the permittivity, and pydefect 0.10.1 for the correction", "known_error": "Twenty-nine levels of Ti to Cu, nearly all in tetrahedral semiconductors, were 0.2 eV from measured ones on average, but both in gaps of over 3.5 eV were 0.8 too high, and localised holes were up to 0.8 eV too deep; formation energies were 0.5 eV off for Schottky and Frenkel pairs, nearly all in halides, and a like calculation of neutral oxygen vacancies was 0.8 eV off; those tests had no 4d or 5d guest. All those tests but the oxygen vacancies' had VASP's energies for the supercells, and not our DFT code's. The cells weren't relaxed again in our DFT code, which would usually change the energies only slightly. A capture's relaxation and emission peak are more sensitive to that."}, "notes": ["Where W has a partly filled d or f shell, its levels are less sure, since r²SCAN misplaces such a shell.", "An electron that might trap itself beside it wasn't sought. This W has no valence electron left to give once the defect's charge is 0, so at +2 the further holes are on the host's atoms. Only the nearest neighbours are listed, so longer bonds may be left out. In such a compound of Mo, HSE06's gap may be too wide as well as too narrow, and the levels' depths err with it. The edges' error also passes into the formation energies of charged states, and of those with a shallow or localised carrier.", "Spin–orbit coupling is left out, though it is strong in the 5d shell of W, so any level or spin that involves that shell is less sure.", "The remaining notes are on the crystal's structure and ground state.", "A real form can lie above another if it is made at high pressure or temperature. DFT can also misrank two forms, as r²SCAN puts rutile above anatase, and hcp Co above bcc.", "In a wide-gap oxide of Ti, V, Nb, Ta, Mo or W, the gap in r²SCAN is typically 0 to 15% below the measured edge of absorption, by our tests."], "structure": {"cell": {"a": 12.681, "b": 6.315, "c": 10.621}, "sites": [["Mo", "4c", -0.0005, 0.25, 0.2231], ["Mo", "4c", 0.2498, 0.25, 0.4778], ["P", "4c", 0.0306, 0.25, 0.6883], ["P", "4c", 0.3436, 0.25, 0.9861], ["O", "4c", 0.046, 0.25, 0.0758], ["O", "4c", 0.107, 0.25, 0.5806], ["O", "4c", 0.112, 0.25, 0.3145], ["O", "4c", 0.3299, 0.25, 0.6019], ["O", "4c", 0.3363, 0.25, 0.3516], ["O", "4c", 0.4101, 0.25, 0.1006], ["O", "4c", 0.414, 0.25, 0.8633], ["O", "8d", 0.037, 0.0547, 0.7719], ["O", "8d", 0.2265, 0.5558, 0.4703]], "relaxed_in": "r²SCAN", "starting_structure": "a measured one from the Crystallography Open Database"}, "values": {"host_band_gap_eV": 4.22, "stable_charges": [2, 1, 0], "transition_levels": [{"charges": "+2/+1", "above_valence_band_eV": null, "below_conduction_band_eV": null}, {"charges": "+1/0", "above_valence_band_eV": 1.16, "below_conduction_band_eV": 3.06, "kind": "hole localised at the defect"}], "formation_energy_with_fermi_level_at_valence_band_top_eV": {"+2": null, "+1": -0.83, "0": 0.33}, "formation_energy_with_fermi_level_in_mid_gap_eV": 0.33, "growth_for_these_energies": {"favours_the_defect": "most", "chemical_potentials_from_elements_at_0_K_eV": {"W": -6.15, "Mo": -5.09}, "in_equilibrium_with": ["solid Mo₃O₆(P₂O₇) (structure by analogy)", "solid W₂O₃(PO₄)₂ from the Materials Project", "solid Mo₂O₂(PO₄)(P₂O₇) from the Materials Project"]}, "unpaired_electrons": {"+2": null, "+1": 1, "0": 0}, "capture_of_a_carrier": {"charge_before": 1, "captures": "electron", "zero_phonon_line_eV": 3.06, "relaxation_energy_eV": 1.34, "mean_phonon_energy_meV": 69, "huang_rhys_factor": 19.4, "classical_barrier_to_nonradiative_capture_eV": 0.55, "emission_peak_if_radiative_eV": 1.72, "emission_width_at_300_K_eV": 0.77}}, "ground_state": {"method": "r²SCAN", "program": "our DFT code", "energy_above_hull_meV_per_atom": 17, "magnetic_order": "none"}, "notes_on_the_results": {"notes": ["Charges from +2 to −2 were calculated, in a supercell of 120 atoms whose images lie 12.4 Å apart. There, at one mean-value k-point, away from Γ, VASP relaxed 17 defect structures with PBEsol, and then, with r²SCAN, the best at each charge that the defect held. A relaxation stops, often at its first step in the second functional, once it is predicted to gain under 4 meV more in the first or 8 meV in the second, and that gain is counted. One that runs out of steps may have up to 50 meV left. The size correction (after Kumagai and Oba) uses a static permittivity of 5.9 to 10.5 by axis. Of two sites it is on the one that is lowest at a charge of 0, by 0.01 eV in PBEsol. Its other charges were started only there, and on another site its levels may differ.", "Aligned by the mean electrostatic potential, HSE06's valence-band top lies 0.76 eV below r²SCAN's, and its conduction-band bottom 0.35 eV above r²SCAN's, whose gap is 3.10 eV with the supercell's settings. Unless it is said below, a deep level stays put while those edges move, so its depth changes by that edge's shift.", "The formation energies and levels are from single points in our DFT code with r²SCAN, at the same k-point, on the structures that VASP relaxed: the perfect cell's and the defect's at charges of +2, +1 and 0, and also as the trapped hole distorts it. The elements' energies are our DFT code's too, as the chemical potentials are. The structures, the spins, the orbitals that decide which states count and the relaxation that follows a capture are VASP's. So are r²SCAN's own gap and band edges above, and the energy by which the perfect crystal traps a carrier, which therefore compares only roughly with the energies here.", "The level (+2/+1) isn't settled, since if the localised hole comes out too deep, it comes out too near the valence band. At the level (+1/0) the hole is localised on a pair of O that were 2.70 Å apart. Its energy is taken from the orbital that it empties, in the distorted cell with that orbital filled, since r²SCAN would spread it out, and moves with the valence-band top from r²SCAN to HSE06.", "At a charge of 0, it has 4 O at 1.70 to 1.98 Å, where Mo had 4 O at 1.67 to 1.98 Å. At a charge of +2, it has 6 O at 1.82 to 1.93 Å, where Mo had 4 O at 1.67 to 1.98 Å, and lies 0.6 Å off the site, and one O atom has moved 0.8 Å off its site, and two O have formed a bond of 1.49 Å. At a charge of +1 the defect has the localised hole. It is shared by two O, which close from 2.70 to 2.47 Å and hold 61% and 32% of its orbital.", "At a charge of +1 the defect can capture an electron from the conduction-band bottom, which frees 3.06 eV. The atoms then move, by 4.6 amu^½ Å in mass-weighted distance, and give 1.34 eV to phonons, so the emission peaks at 1.72 eV. Of that relaxation, 0.30 eV is the correction for the cell's size, mostly for the ions' polarisation beyond it. The motion and its forces are only those within the cell. By the forces that set off that motion, the phonons' mean energy is 69 meV, and so the Huang–Rhys factor is 19. That makes the band 0.72 eV wide at half its height in the cold, and 0.77 eV at 300 K. The two states' parabolas cross 0.55 eV up, which is the classical barrier to capture without light. Any error in HSE06's gap passes into these energies. Stiff modes rule the phonons' mean energy, so the Huang–Rhys factor is a lower bound. This isn't the light of a transition within W's own d or f shells, which wasn't calculated. The electron is taken from its band's edge, though by this method it first traps itself in this crystal, by 0.78 eV, which would lower the zero-phonon line by as much. In our tests in GaN, this method's emission peaks were 0.15 to 0.9 eV too low.", "By this method a hole also traps itself in the perfect crystal, by 0.82 eV, so no more than the rest of its depth binds it to the defect.", "O₂ is taken as no richer than at 1000 K and 1 bar, and all else is at 0 K. With the Fermi level near enough to the valence-band top its energy is below zero, so it would form until it had pushed the Fermi level back.", "With two or more holes, this defect may have a lower structure than the search found, since the atoms around it can then bond or move in more ways than were tried. So the values that this is likeliest to change aren't given, and the others are for the structures that were found.", "The remaining notes are on the crystal's structure and ground state.", "The crystal lies 17 meV per atom above another structure of this formula, one built by analogy with a form of W₂P₂O₁₁, in space group Pnma too but with its atoms arranged differently."]}, "run_times": {"this_property": ["Our DFT code, r²SCAN single point (60 atoms, 12 k-points): 30 s on 4 vCPUs (AMD EPYC).", "Our DFT code, HSE06 single point with band energies (60 atoms, 12 k-points, bands at 2 k-points): 5.6 min on 32 vCPUs (AMD EPYC).", "Our DFT code, r²SCAN single point with band energies (60 atoms, 45 k-points, bands at 4 k-points): 19 s on 16 vCPUs (AMD EPYC).", "Our DFT code, r²SCAN DFPT Γ-point phonons, permittivity and Born charges with their ground state (60 atoms, 12 k-points, further k-points of its own for the field's response): 3.7 min on 16 vCPUs (AMD EPYC).", "pydefect, finite-size charge corrections, 23 runs: 2 to 7 s each on 4 vCPUs, summing to 78 s.", "Our DFT code, r²SCAN single point, 5 runs (120 atoms, 1 k-point): from 69 s to 2.8 min (spin-polarised, charged cell) on 4 vCPUs (Intel Xeon), summing to 8.0 min.", "Our DFT code, r²SCAN single point with band energies (60 atoms, 45 k-points, bands at 12 k-points): 2.2 min on 4 vCPUs (Intel Xeon).", "Its runs, timed or not, include those on the perfect crystal, and any on an element, but not those behind its hull of competing phases."]}}